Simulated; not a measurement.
{"formula": "CuMgInTe3", "space_group": "Cm", "property": "surface energy and band edges", "of": {"face": "(0 0 1)", "terminations": ["Te, with Mg at 0.68 Å beneath it as cut", "Cu, with Te at 0.49 Å beneath it as cut"]}, "method": {"name": "r²SCAN+rVV10 on a slab", "program": "dft"}, "notes": ["The cut breaks 6.1 Cu–Te (2.57 Å) and 3.1 Mg–Te (2.82 Å) bonds per nm², for the two new faces together.", "The slab's two sides differ, so its energy and stress are their means, and any pair of numbers is in the order of the terminations.", "The slab is bare and stoichiometric. A learned potential (PET-OMat) chose its cut.", "The values leave out spin–orbit coupling.", "The remaining notes are on the crystal's structure and ground state.", "r²SCAN+rVV10 puts Cu's and Ag's filled d levels too high, so such a compound's gap is typically 0.6 to 1.1 eV too narrow, and can close.", "With spin–orbit coupling a gap in r²SCAN+rVV10 is usually too narrow, so it needn't be nearer the real one than the gap without."], "caution": "Some of these results are doubtful; see the notes after them.", "values": {"mean_surface_energy_J_per_m2": null, "ionisation_energy_eV": null, "electron_affinity_eV": null}, "structure": {"cell": {"a": 14.748, "b": 4.443, "c": 6.277, "beta": 115.18}, "sites": [["Cu", "2a", 0, 0, 0], ["Mg", "2a", 0.3384, 0, 0.3245], ["In", "2a", 0.6631, 0, 0.6373], ["Te", "2a", 0.1572, 0, 0.9131], ["Te", "2a", 0.4985, 0, 0.2042], ["Te", "2a", 0.8448, 0, 0.5957]], "relaxed_in": "r²SCAN+rVV10", "starting_structure": "a calculated one, made by putting other elements into a structure from the Materials Project or the Crystallography Open Database and relaxing it with the learned potential PET-OMat", "slab": {"atoms": 24, "thickness_A": 22.7, "surface_cell": {"a": 4.44, "b": 7.7, "gamma": 73.2}}}, "ground_state": {"method": "r²SCAN+rVV10", "program": "dft", "energy_above_hull_meV_per_atom": 27, "magnetic_order": "none"}, "notes_on_the_results": {"notes": ["As cut, the slab has an electric field inside, from a polar cut or from charge that passes between its sides, and it wasn't relaxed. Another termination of this face needn't have one. Such a field tilts a slab's levels, and makes its energy depend on its thickness. So its figures are unreliable, and none is given as a value."], "on_the_method": {"known_error": "None applies, since it gives no value."}}, "run_times": {"this_property": ["The learned potential PET-OMat, first guess at the structure, which DFT may not use (6 atoms): 10 s on 4 vCPUs (AMD EPYC).", "The learned potential PET-OMat, screening and relaxations of candidate slabs, 5 runs (at most 128 atoms): from 32 s (1 face) to 5.6 min (15 faces) on 16 vCPUs (AMD EPYC), summing to 9.0 min.", "r²SCAN+rVV10 relaxation in a fixed cell (30 atoms, 8 k-points, cell with vacuum, 5 steps): 4.3 min on 4 vCPUs (Intel Xeon).", "r²SCAN+rVV10 relaxation in a fixed cell (48 atoms, 8 k-points, cell with vacuum, 6 steps): 2.0 min on 16 vCPUs (AMD EPYC).", "r²SCAN+rVV10 single point, 6 runs: from 25 s (6 atoms, 168 k-points) to 3.6 min (6 atoms, 1,170 k-points) on 4 vCPUs, summing to 6.8 min.", "r²SCAN+rVV10 single point, 24 runs: from 13 s (12 atoms, 96 k-points) to 7.0 min (72 atoms, 40 k-points, cell with vacuum) on 16 vCPUs (AMD EPYC), summing to 41 min.", "r²SCAN+rVV10 single point with band energies (48 atoms, 15 k-points, bands at 17 k-points, cell with vacuum): 2.6 min on 16 vCPUs (AMD EPYC).", "r²SCAN+rVV10 single point with band energies, 2 runs (6 atoms, bands at 1 k-point): 10 s (72 k-points) and 13 s (135 k-points) on 4 vCPUs (AMD EPYC).", "HSE06 single point with band energies (6 atoms, 72 k-points, bands at 3 k-points): 27 s on 16 vCPUs (Intel Xeon).", "HSE06 single point (30 atoms, 6 k-points, cell with vacuum): 23 min on 16 vCPUs (AMD EPYC).", "Together these used 22 vCPU-hours.", "These runs were for 8 cuts of its faces together."]}}